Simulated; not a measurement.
{"formula": "Al2O3", "crystal": "Al2O3", "space_group": "R-3c", "property": "how much a point defect lowers the lattice thermal conductivity", "of": {"defect": "Sc on Al's site", "site": "12c (0, 0, 0.1482)", "charge": 0, "unpaired_electrons": 0, "guest's_distance_from_that_site_in_r²SCAN_Å": 0.11, "masses_amu": {"Sc": 45.0, "Al": 27.0}, "1e20_per_cm3_as_percent_of_the_atoms": 0.085}, "series": ["Defects on Al's site in Al2O3, at a charge of 0, as scatterers of heat", "Sc on Al's site in Al2O3, at each charge, as a scatterer of heat", "Sc on Al's site in different crystals, at a charge of 0, as a scatterer of heat"], "method": {"programs": "VASP 6.6.1 for the forces, phono3py 4.13 for three-phonon scattering and the Boltzmann equation, FourPhonon 1.3 for four-phonon scattering, and our own scripts for the sum over the three lowest branches, isotope scattering (by Tamura's formula), relaxations, force constants and T-matrix", "steps": ["The defect's spin and starting structure were taken from a separate search of ours in VASP, among several structures.", "It was relaxed in r²SCAN in supercells of 80 and 160 sites, and from r²SCAN's structure in HSE06 and in PBEsol in 80, each at that method's own lattice constants. Its distances and stretching constants are given for the large supercell in r²SCAN, and for the small one in the other two.", "In each of those, force constants were calculated for the guest and its first neighbours, and for any far-moved or spin-bearing atoms and their neighbours, by moves of ±0.02 Å, with symmetry used for equivalent atoms. In r²SCAN's small supercell that was done for the nearest 11 atoms, out to about the second neighbours, and every method takes the outer ones' part from there. HSE06 and PBEsol take the change from the small supercell to the large one from r²SCAN. Further out, to about 8 Å, the change in the force constants comes from the defect's strain and the pure crystal's third-order constants.", "Each phonon's rate of scattering is the T-matrix's, which holds to all orders for one defect in an endless crystal (after Mingo and others, 2010). It's averaged over the defect's orientations, multiplied by the concentration, and added to the phonon's other rates. A rate that is given for a frequency is a weighted mean over the phonons within about 12% of it, each scaled to it as the fourth power (or within about 20% and as the square, for the pure crystal's). So near a sharp resonance it can be far from the rate at that very frequency. Mass and bonds interfere, so their separate parts don't add up to the whole. A resonance here is a frequency at which one scattering channel's phase shift rises through an odd multiple of π/2, where that channel scatters as strongly as it can. It may be sharp or very broad, and is counted only if the shift goes on by at least 0.1π before it falls back. The shifts are found with the crystal's spectrum smoothed over about 0.2% of its highest frequency, so a resonance that needs a sharper feature of that spectrum, such as a flat band's edge, isn't counted. In 200 tests on coarser grids of frequencies and wavevectors, 96% gave the same result within 3%. In the others the lowest resonance moved by up to 60%, or was found on only one grid.", "The pure crystal was relaxed in each method, at 0 K and with no thermal expansion. HSE06's was relaxed in r²SCAN with the hybrid's change in the forces and stress added, as found in a supercell of 80 atoms.", "Its harmonic force constants come from moving each atom by ±0.02 Å, in r²SCAN in a supercell of 160 atoms. HSE06's and PBEsol's are those, plus the method's own difference from r²SCAN in 80 atoms. Each supercell has one k-point, away from Γ, and a cutoff of 420 eV. The dipoles' long-range part has VASP's Born charges in PBEsol, and the electronic permittivity in r²SCAN from our DFT code. It's multiplied by 1.01 in HSE06 and 0.92 in PBEsol, as fitted to their distant force constants.", "Its third- and fourth-order constants were fitted to the forces in small, randomly shaken supercells, in r²SCAN and in PBEsol. HSE06 has no fit of its own. It takes r²SCAN's, with the third order multiplied by 0.99, the ratio of the two methods' cubic forces in one shaken supercell.", "The conductivity is the lattice's alone, with three-phonon, four-phonon and natural isotope scattering, and is a mean over directions unless one is named. Relaxation times were summed over a mesh of 2,535 wavevectors, except in the three lowest branches, which our own script summed over 6,000 distinct ones that crowd towards Γ. There the three- and four-phonon rates are interpolated, with the three-phonon ones near Γ calculated on meshes two and four times as fine. For longer waves than were calculated, both are taken to fall as the square of the frequency. What the full solution of the Boltzmann equation adds to the relaxation times' result was taken from a mesh of 441 wavevectors, and the tunnelling between branches was added."], "known_error": "This method missed our pass mark against measurements at 300 K. For 11 impurities that give few free carriers, r²SCAN's added thermal resistivity is typically off by a factor of 1.6, either way, where the mark was 1.5. The worst three are off by 2.5 to 3, and the conductivity itself typically by 22%. Of 21 pairs of their samples that differ clearly, 15 are in the right order. A twelfth impurity gave no result. No oxide is in that check. The change in the force constants is cut off beyond the nearest atoms, in every method alike. Against r²SCAN's own forces for a frozen sound wave, on ten dopants, that put the bonds' part of the scattering off by about 10% in the middle of the acoustic band, and by a typical factor of 1.5 (2.7 at worst) at the lowest frequencies tested, either way. Against published calculations of 12 defects, r²SCAN's added resistivity is within 40% for nine. For three shallow dopants it's about two to four times smaller than theirs, which we haven't explained."}, "results": {"r²SCAN": {"mean_conductivity_at_300_K_W_per_m_K": {"pure": 38.8, "1e17 per cm³": 38.8, "1e18 per cm³": 38.8, "1e19 per cm³": 38.2, "1e20 per cm³": 34.0, "1e21 per cm³": 22.4}, "defects_per_cm3_that_lower_it_by": {"a tenth": 7.5e+19, "half": "over 1e21"}, "with_1e20_defects_per_cm3": {"fall_at_300_K_percent": 12, "added_thermal_resistivity_at_300_K_m_K_per_kW": 3.6, "conductivity_at_300_K_with_part_of_the_scattering_W_per_m_K": {"the change of mass alone": 37.4, "the change of the bonds alone": 35.5}, "other_conductivities_W_per_m_K": {"across c, at 300 K": {"pure": 38.9, "with_defects": 34.5}, "along c, at 300 K": {"pure": 38.7, "with_defects": 33.2}, "at 200 K": {"pure": 76.0, "with_defects": 60.9}, "at 400 K": {"pure": 26.5, "with_defects": 24.2}, "at 600 K": {"pure": 16.7, "with_defects": 15.9}, "with boundaries that limit free paths to 20 nm, at 300 K": {"pure": 13.3, "with_defects": 12.0}, "with boundaries that limit free paths to 100 nm, at 300 K": {"pure": 22.5, "with_defects": 19.4}, "with boundaries that limit free paths to 1000 nm, at 300 K": {"pure": 32.2, "with_defects": 27.7}}, "below_which_half_of_the_heat_is_carried_by_relaxation_times_at_300_K": {"frequency_THz": {"pure": 5.1}, "free_path_nm": {"pure": 53}}, "mean_scattering_rates_of_phonons_at_300_K_per_ns": {"2 THz": {"by_the_defects": 0.2, "by_their_mass_alone": 0.034, "by_their_bonds_alone": 0.16, "in_the_pure_crystal": 33}, "3 THz": {"by_the_defects": 1.2, "by_their_mass_alone": 0.2, "by_their_bonds_alone": 0.85, "in_the_pure_crystal": 75}, "4 THz": {"by_the_defects": 5.1, "by_their_mass_alone": 0.79, "by_their_bonds_alone": 3.1, "in_the_pure_crystal": 130}, "6 THz": {"by_the_defects": 110, "by_their_mass_alone": 9.8, "by_their_bonds_alone": 30, "in_the_pure_crystal": 260}, "8 THz": {"by_the_defects": 100, "by_their_mass_alone": 39, "by_their_bonds_alone": 79, "in_the_pure_crystal": 360}, "12 THz": {"by_the_defects": 84, "by_their_mass_alone": 24, "by_their_bonds_alone": 75, "in_the_pure_crystal": 350}}}, "lowest_resonance": {"frequency_THz": 7.4}, "the_guest's_neighbours": [{"to": "3 O", "distance_Å": 1.98, "stretching_constant_eV_per_Å2": 11.4}, {"to": "3 O", "distance_Å": 2.13, "stretching_constant_eV_per_Å2": 4.0}], "Al's_neighbours_in_the_pure_crystal": [{"to": "3 O", "distance_Å": 1.85, "stretching_constant_eV_per_Å2": 6.7}, {"to": "3 O", "distance_Å": 1.97, "stretching_constant_eV_per_Å2": 1.5}], "principal_stiffnesses_against_moving_that_atom_alone_eV_per_Å2": {"Sc": [20.7, 27.2, 27.2], "Al in the pure crystal": [20.3, 23.0, 23.0]}}, "HSE06": {"mean_conductivity_at_300_K_W_per_m_K": {"pure": 36.7, "1e17 per cm³": 36.7, "1e18 per cm³": 36.6, "1e19 per cm³": 36.1, "1e20 per cm³": 32.6, "1e21 per cm³": 22.0}, "defects_per_cm3_that_lower_it_by": {"a tenth": 8.7e+19, "half": "over 1e21"}, "with_1e20_defects_per_cm3": {"fall_at_300_K_percent": 11, "added_thermal_resistivity_at_300_K_m_K_per_kW": 3.4, "conductivity_at_300_K_with_part_of_the_scattering_W_per_m_K": {"the change of mass alone": 35.4, "the change of the bonds alone": 33.9}, "other_conductivities_W_per_m_K": {"across c, at 300 K": {"pure": 36.7, "with_defects": 33.0}, "along c, at 300 K": {"pure": 36.6, "with_defects": 31.9}, "at 200 K": {"pure": 71.3, "with_defects": 58.4}, "at 400 K": {"pure": 25.2, "with_defects": 23.2}, "at 600 K": {"pure": 15.9, "with_defects": 15.2}, "with boundaries that limit free paths to 20 nm, at 300 K": {"pure": 12.9, "with_defects": 11.7}, "with boundaries that limit free paths to 100 nm, at 300 K": {"pure": 21.5, "with_defects": 18.8}, "with boundaries that limit free paths to 1000 nm, at 300 K": {"pure": 30.5, "with_defects": 26.7}}, "below_which_half_of_the_heat_is_carried_by_relaxation_times_at_300_K": {"frequency_THz": {"pure": 5.1}, "free_path_nm": {"pure": 51}}, "mean_scattering_rates_of_phonons_at_300_K_per_ns": {"2 THz": {"by_the_defects": 0.19, "by_their_mass_alone": 0.035, "by_their_bonds_alone": 0.15, "in_the_pure_crystal": 35}, "3 THz": {"by_the_defects": 1.1, "by_their_mass_alone": 0.21, "by_their_bonds_alone": 0.82, "in_the_pure_crystal": 80}, "4 THz": {"by_the_defects": 4.8, "by_their_mass_alone": 0.83, "by_their_bonds_alone": 2.9, "in_the_pure_crystal": 140}, "6 THz": {"by_the_defects": 97, "by_their_mass_alone": 11, "by_their_bonds_alone": 27, "in_the_pure_crystal": 280}, "8 THz": {"by_the_defects": 98, "by_their_mass_alone": 40, "by_their_bonds_alone": 74, "in_the_pure_crystal": 380}, "12 THz": {"by_the_defects": 84, "by_their_mass_alone": 23, "by_their_bonds_alone": 75, "in_the_pure_crystal": 380}}}, "lowest_resonance": {"frequency_THz": 7.3}, "the_guest's_neighbours": [{"to": "3 O", "distance_Å": 1.97, "stretching_constant_eV_per_Å2": 11.2}, {"to": "3 O", "distance_Å": 2.12, "stretching_constant_eV_per_Å2": 3.9}], "Al's_neighbours_in_the_pure_crystal": [{"to": "3 O", "distance_Å": 1.85, "stretching_constant_eV_per_Å2": 6.4}, {"to": "3 O", "distance_Å": 1.97, "stretching_constant_eV_per_Å2": 1.4}], "principal_stiffnesses_against_moving_that_atom_alone_eV_per_Å2": {"Sc": [21.0, 27.1, 27.1], "Al in the pure crystal": [19.9, 22.7, 22.7]}}, "PBEsol": {"mean_conductivity_at_300_K_W_per_m_K": {"pure": 35.9, "1e17 per cm³": 35.9, "1e18 per cm³": 35.8, "1e19 per cm³": 35.3, "1e20 per cm³": 31.7, "1e21 per cm³": 21.2}, "defects_per_cm3_that_lower_it_by": {"a tenth": 8e+19, "half": "over 1e21"}, "with_1e20_defects_per_cm3": {"fall_at_300_K_percent": 12, "added_thermal_resistivity_at_300_K_m_K_per_kW": 3.7, "conductivity_at_300_K_with_part_of_the_scattering_W_per_m_K": {"the change of mass alone": 34.6, "the change of the bonds alone": 33.1}, "other_conductivities_W_per_m_K": {"across c, at 300 K": {"pure": 36.1, "with_defects": 32.2}, "along c, at 300 K": {"pure": 35.5, "with_defects": 30.6}, "at 200 K": {"pure": 69.5, "with_defects": 56.3}, "at 400 K": {"pure": 24.7, "with_defects": 22.6}, "at 600 K": {"pure": 15.6, "with_defects": 14.8}, "with boundaries that limit free paths to 20 nm, at 300 K": {"pure": 12.7, "with_defects": 11.5}, "with boundaries that limit free paths to 100 nm, at 300 K": {"pure": 21.2, "with_defects": 18.4}, "with boundaries that limit free paths to 1000 nm, at 300 K": {"pure": 29.9, "with_defects": 26.0}}, "below_which_half_of_the_heat_is_carried_by_relaxation_times_at_300_K": {"frequency_THz": {"pure": 5.0}, "free_path_nm": {"pure": 49}}, "mean_scattering_rates_of_phonons_at_300_K_per_ns": {"2 THz": {"by_the_defects": 0.21, "by_their_mass_alone": 0.038, "by_their_bonds_alone": 0.16, "in_the_pure_crystal": 36}, "3 THz": {"by_the_defects": 1.3, "by_their_mass_alone": 0.23, "by_their_bonds_alone": 0.89, "in_the_pure_crystal": 81}, "4 THz": {"by_the_defects": 6.0, "by_their_mass_alone": 0.93, "by_their_bonds_alone": 3.2, "in_the_pure_crystal": 140}, "6 THz": {"by_the_defects": 130, "by_their_mass_alone": 13, "by_their_bonds_alone": 38, "in_the_pure_crystal": 280}, "8 THz": {"by_the_defects": 91, "by_their_mass_alone": 39, "by_their_bonds_alone": 75, "in_the_pure_crystal": 360}, "12 THz": {"by_the_defects": 74, "by_their_mass_alone": 22, "by_their_bonds_alone": 66, "in_the_pure_crystal": 380}}}, "lowest_resonance": {"frequency_THz": 7.1}, "the_guest's_neighbours": [{"to": "3 O", "distance_Å": 1.97, "stretching_constant_eV_per_Å2": 10.8}, {"to": "3 O", "distance_Å": 2.13, "stretching_constant_eV_per_Å2": 3.6}], "Al's_neighbours_in_the_pure_crystal": [{"to": "3 O", "distance_Å": 1.86, "stretching_constant_eV_per_Å2": 6.4}, {"to": "3 O", "distance_Å": 1.97, "stretching_constant_eV_per_Å2": 1.6}], "principal_stiffnesses_against_moving_that_atom_alone_eV_per_Å2": {"Sc": [19.3, 25.4, 25.4], "Al in the pure crystal": [19.0, 21.7, 21.7]}}}, "agreement": "At 300 K, 1e20 of these defects per cm³ lower the mean conductivity by 12% in r²SCAN, 11% in HSE06 and 12% in PBEsol. So the methods agree closely on the added resistivity, whose largest value is 1.09 times the smallest. Beside that of the Al that it replaces, the guest's mean stiffness is 13% higher in r²SCAN, 15% higher in HSE06 and 12% higher in PBEsol. In every method the change of the bonds alone scatters more than that of mass. The lowest resonance is at 7.4 THz in r²SCAN, 7.3 THz in HSE06 and 7.1 THz in PBEsol.", "structure": {"host": {"cell_in_Å": {"r²SCAN": {"a": 4.754, "c": 12.98}, "HSE06": {"a": 4.751, "c": 12.973}, "PBEsol": {"a": 4.773, "c": 13.008}}, "sites_in_r²SCAN": [["Al", "12c", 0.0, 0.0, 0.1482], ["O", "18e", 0.3063, 0.0, 0.25]], "starting_structure": "a measured one from the Crystallography Open Database"}, "the_guest's_place_in_r²SCAN_as_fractions_of_the_cell": [0.0, 0.0, 0.139], "nearby_atoms_in_r²SCAN_in_Å_from_the_guest_with_x_along_a_and_y_in_the_plane_of_a_and_b": [["Sc", 0.0, 0.0, 0.0], ["O", 1.01, 1.52, -0.77], ["O", -1.82, 0.12, -0.77], ["O", 0.81, -1.63, -0.77], ["O", 1.51, 0.04, 1.5], ["O", -0.79, 1.29, 1.5], ["O", -0.72, -1.33, 1.5], ["Al", 0.0, 0.0, 2.76], ["Al", -2.42, 1.39, 0.61], ["Al", 0.01, -2.79, 0.61], ["Al", 2.41, 1.4, 0.61]]}, "notes": {"on all the methods": ["These values are for this defect alone, spread at random, with no clusters or precipitates. The higher concentrations may be far more than the crystal can dissolve.", "Spin–orbit coupling is left out.", "In r²SCAN, the added resistivity at 1e20 per cm³ changes by 0.31% without the finest mesh of wavevectors, by relaxation times, and by 1.7% if the second neighbours' own force constants come from the strain alone.", "One of the pure crystal's shear moduli can be found from its long waves in two ways, which elasticity requires to agree. As speeds of sound, they differ by 7% in r²SCAN, probably from errors in the supercell's most distant force constants. ", "The pure crystal's own force constants and scattering rates were calculated once beforehand, in 304 core-hours, which the runs below leave out."]}, "run_times": ["r²SCAN relaxation in VASP, 2 runs (80 to 160 atoms): 329 to 540 s each on 16 vCPUs (AMD EPYC, Intel Xeon).", "r²SCAN force constants in VASP, 3 runs (80 to 160 atoms): 796 to 1,839 s each on 16 vCPUs (AMD EPYC).", "the change in the force constants, and the supercell's stability, 4 runs: 1 to 3 s each on 4 vCPUs (AMD EPYC).", "the T-matrix, and the Boltzmann equation in phono3py, 3 runs: 139 to 235 s each on 16 vCPUs (AMD EPYC, Intel Xeon).", "the scattering's phase shifts, for any resonances, 3 runs: 69 to 77 s each on 16 vCPUs (AMD EPYC, Intel Xeon).", "HSE06 relaxation in VASP (80 atoms): 640 s on 16 vCPUs (AMD EPYC).", "HSE06 force constants in VASP (80 atoms): 2,262 s on 16 vCPUs (Intel Xeon).", "PBEsol relaxation in VASP (80 atoms): 113 s on 16 vCPUs (Intel Xeon).", "PBEsol force constants in VASP (80 atoms): 486 s on 16 vCPUs (AMD EPYC)."]}